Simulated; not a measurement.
{"formula": "ZrSi2O6", "space_group": "C2/c", "property": "point defect", "of": {"defect": "Nb on Zr's site"}, "method": {"name": "r²SCAN supercell at one k-point, searched from several starting structures in PBEsol, relaxed in VASP, given its energies by single points in our DFT code, corrected for its size, and set against HSE06's band edges", "program": "VASP 6.6.1 for the supercells' structures, with our DFT code for their energies, our DFT code for the band edges and the permittivity, and pydefect 0.10.1 for the correction", "known_error": "Twenty donors' levels were 0.15 eV from measured ones on average, but the seven deeper than 0.1 eV were 0.4 off and the worst 1.4; formation energies were 0.5 eV off for Schottky and Frenkel pairs, nearly all in halides, and a like calculation of neutral oxygen vacancies was 0.8 eV off. All those tests but the oxygen vacancies' had VASP's energies for the supercells, and not our DFT code's. The cells weren't relaxed again in our DFT code, which would usually change the energies only slightly. A capture's relaxation and emission peak are more sensitive to that."}, "notes": ["Charges from +1 to −3 were calculated, in a supercell of 72 atoms whose images lie 9.9 Å apart. There, at one mean-value k-point, away from Γ, VASP relaxed 21 defect structures with PBEsol, and then, with r²SCAN, the best at each charge that the defect held. A relaxation stops, often at its first step in the second functional, once it is predicted to gain under 4 meV more in the first or 8 meV in the second, and that gain is counted. One that runs out of steps may have up to 50 meV left. The size correction (after Kumagai and Oba) uses a static permittivity of 6.6 to 8.1 by axis.", "Where Nb has a partly filled d or f shell, its levels are less sure, since r²SCAN misplaces such a shell.", "The remaining notes are on the crystal's structure and ground state.", "The gap in r²SCAN is typically 20 to 30% too narrow, by our tests."], "caution": "Some of these results are doubtful; see the notes after them.", "structure": {"cell": {"a": 9.901, "b": 9.202, "c": 5.373, "beta": 109.2}, "sites": [["Zr", "4e", 0, 0.1175, 0.25], ["Si", "8f", 0.2011, 0.4208, 0.2432], ["O", "8f", 0.1228, 0.0643, 0.6418], ["O", "8f", 0.1447, 0.2553, 0.2124], ["O", "8f", 0.1442, 0.4998, 0.9595]], "relaxed_in": "r²SCAN", "starting_structure": "a calculated one from the Alexandria database"}, "values": {"host_band_gap_eV": 6.79, "stable_charges": [1, 0, -1, -2], "transition_levels": [{"charges": "+1/0", "above_valence_band_eV": 4.19, "below_conduction_band_eV": 2.59}, {"charges": "0/-1", "above_valence_band_eV": 5.59, "below_conduction_band_eV": 1.2}, {"charges": "-1/-2", "above_valence_band_eV": 6.35, "below_conduction_band_eV": 0.44}], "formation_energy_with_fermi_level_at_valence_band_top_eV": {"+1": -3.85, "0": 0.35, "-1": 5.94, "-2": 12.28, "-3": 19.47}, "formation_energy_with_fermi_level_in_mid_gap_eV": -0.46, "growth_for_these_energies": {"favours_the_defect": "most", "chemical_potentials_from_elements_at_0_K_eV": {"Nb": -0.73, "Zr": -3.82}, "in_equilibrium_with": ["the phases into which the crystal would decompose, in its place", "solid SiO₂ from the Materials Project", "solid ZrSiO₄ from the Materials Project", "solid NbO₂ from the Materials Project"]}, "unpaired_electrons": {"+1": 0, "0": 1, "-1": 2, "-2": 3}, "capture_of_a_carrier": {"charge_before": 0, "captures": "hole", "zero_phonon_line_eV": 4.19, "relaxation_energy_eV": 0.96, "mean_phonon_energy_meV": 102, "huang_rhys_factor": 9.4, "classical_barrier_to_nonradiative_capture_eV": 2.73, "emission_peak_if_radiative_eV": 3.23, "emission_width_at_300_K_eV": 0.75}}, "ground_state": {"method": "r²SCAN", "program": "our DFT code", "energy_above_hull_meV_per_atom": 58, "magnetic_order": "none"}, "notes_on_the_results": {"notes": ["Aligned by the mean electrostatic potential, HSE06's valence-band top lies 0.82 eV below r²SCAN's, and its conduction-band bottom 0.38 eV above r²SCAN's, whose gap is 5.58 eV with the supercell's settings. Unless it is said below, a deep level stays put while those edges move, so its depth changes by that edge's shift.", "The formation energies and levels are from single points in our DFT code with r²SCAN, at the same k-point, on the structures that VASP relaxed: the perfect cell's and the defect's at charges of +1, 0, −1, −2 and −3. The elements' energies are our DFT code's too, as the chemical potentials are. The structures, the spins, the orbitals that decide which states count and the relaxation that follows a capture are VASP's. So are r²SCAN's own gap and band edges above, and the energy by which the perfect crystal traps a carrier, which therefore compares only roughly with the energies here.", "At a charge of +1, it has 6 O at 1.90 to 2.17 Å, where Zr had 6 O at 1.97 to 2.25 Å. At a charge of 0, with one unpaired electron and 92% of the atoms' spin on one Nb, it has 6 O at 1.94 to 2.21 Å, where Zr had 6 O at 1.97 to 2.25 Å. At a charge of −1, with two unpaired electrons and 87% of the atoms' spin on one Nb, it has 6 O at 2.04 to 2.25 Å, where Zr had 6 O at 1.97 to 2.25 Å. At a charge of −2, with three unpaired electrons and 76% of the atoms' spin on one Nb, it has 6 O at 2.14 to 2.25 Å, where Zr had 6 O at 1.97 to 2.25 Å.", "These energies put the crystal 58 meV per atom above its competing phases of other formulas, so it is taken as level with them, which narrows the chemical potentials' range or fixes them.", "At a charge of 0 the defect can capture a hole from the valence-band top, which frees 4.19 eV. The atoms then move, by 1.3 amu^½ Å in mass-weighted distance, and give 0.96 eV to phonons, so the emission peaks at 3.23 eV. Of that relaxation, 0.40 eV is the correction for the cell's size, mostly for the ions' polarisation beyond it. The motion and its forces are only those within the cell. By the forces that set off that motion, the phonons' mean energy is 102 meV, and so the Huang–Rhys factor is 9.4. That makes the band 0.74 eV wide at half its height in the cold, and 0.75 eV at 300 K. The two states' parabolas cross 2.7 eV up, which is the classical barrier to capture without light. Any error in HSE06's gap passes into these energies. Stiff modes rule the phonons' mean energy, so the Huang–Rhys factor is a lower bound. This isn't the light of a transition within Nb's own d or f shells, which wasn't calculated. The hole is taken from its band's edge, though by this method it first traps itself in this crystal, by 0.84 eV, which would lower the zero-phonon line by as much. In our tests in GaN, this method's emission peaks were 0.15 to 0.9 eV too low.", "O₂ is taken as no richer than at 1000 K and 1 bar, and all else is at 0 K. With the Fermi level less than 3.85 eV above the valence-band top, or less than 0.85 eV below the conduction-band bottom, its energy is below zero, so it would form until it had pushed the Fermi level back. No growth is in equilibrium with so unstable a crystal. Its own atoms' chemical potentials are on average 0.06 eV higher than those that are used, and one element's may be many times that, which would shift the formation energies, but not the levels.", "The size correction reaches 2.6 eV, so the energy at a charge of −3 is less sure. By this method, the last electron at a charge of −2 is bound hardly more deeply, if at all, than one that traps itself in the perfect crystal, which gains 0.96 eV with its self-interaction avoided. So it may belong or pass to the host, and that charge may not be stable. Each charge's spin was chosen at a k-point that splits degenerate levels, and in PBEsol unless another came close there, so a higher one may be the true one. Only the nearest neighbours are listed, so longer bonds may be left out. HSE06 often makes so wide a gap too narrow, by a few tenths of an eV or, in the widest, by over 2 eV, so levels may lie further from one edge or both than is given, and one just inside the true gap may be missed. The edges' error also passes into the formation energies of charged states, and of those with a shallow or localised carrier."]}, "run_times": {"this_property": ["Our DFT code, r²SCAN single point, 7 runs: from 8 s (18 atoms, 45 k-points) to 50 s (72 atoms, 1 k-point, spin-polarised, charged cell) on 4 vCPUs (Intel Xeon), summing to 3.5 min.", "Our DFT code, HSE06 single point with band energies (18 atoms, 24 k-points, bands at 3 k-points): 52 s on 16 vCPUs (Intel Xeon).", "Our DFT code, r²SCAN single point with band energies (18 atoms, 90 k-points, bands at 4 k-points): 53 s on 4 vCPUs (AMD EPYC 7R43).", "Our DFT code, r²SCAN DFPT Γ-point phonons, permittivity and Born charges with their ground state (18 atoms, 45 k-points, further k-points of its own for the field's response): 26 s on 16 vCPUs (AMD EPYC).", "pydefect, finite-size charge corrections, 24 runs: 1 to 3 s each on 4 vCPUs, summing to 60 s.", "Its runs, timed or not, include those on the perfect crystal, and any on an element, but not those behind its hull of competing phases."]}}